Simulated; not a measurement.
{"formula": "Cs2PtCl6", "space_group": "Fm-3m", "property": "surface energy and band edges", "of": {"face": "(3 3 1)", "termination": "2 Cl, with CsCl at 1.05 Å beneath it as cut"}, "method": {"name": "r²SCAN+rVV10 on a slab, with HSE06 for the band edges that are marked so", "program": "dft", "known_error": "In our tests on ten faces, ionisation energies were on average 0.4 eV off in HSE06 and 0.8 in r²SCAN, and up to 1.1 and 1.7 too low (MgO), and seven faces' affinities 0.3 and 0.4 eV off on average, and up to 0.9 and 1.2; the surface energy is untested."}, "notes": ["The band edges are the crystal's own, and leave out the face's states in the gap.", "The cut isn't flat, but goes round some atoms.", "The cut breaks 16.1 Cs–Cl (3.59 Å) bonds per nm², for the two new faces together.", "The slab is bare and stoichiometric. A learned potential (PET-OMat) chose its cut and starting positions, from which r²SCAN+rVV10 relaxed it, with its middle held. A reconstruction may have been missed.", "The remaining notes are on the crystal's structure and ground state.", "In our tests on compounds of Rh, Ir, Pd, Pt or Au with oxygen or a halogen, the gap in r²SCAN+rVV10 was typically 30 to 50% narrower than HSE06's, which may itself be too wide.", "With spin–orbit coupling a gap in r²SCAN+rVV10 is usually too narrow, so it needn't be nearer the real one than the gap without."], "values": {"surface_energy_J_per_m2": 0.22, "ionisation_energy_eV": 7.21, "electron_affinity_eV": 5.04, "ionisation_energy_hse06_eV": 7.95, "electron_affinity_hse06_eV": 4.64, "gap_at_face_eV": 1.88, "filled_surface_states_above_valence_top_eV": 0.29, "tensile_surface_stress_averaged_over_directions_N_per_m": 0.1, "outer_atoms_move_out_from_slab_middle_A": {"Cl": -0.04}}, "structure": {"cell": {"a": 10.134}, "sites": [["Cs", "8c", 0.25, 0.25, 0.25], ["Pt", "4a", 0, 0, 0], ["Cl", "24e", 0.2307, 0, 0]], "relaxed_in": "r²SCAN+rVV10", "starting_structure": "a measured one from the Crystallography Open Database", "slab": {"atoms": 72, "thickness_A": 18.6, "surface_cell": {"a": 7.17, "b": 16.02, "gamma": 77.1}}}, "ground_state": {"method": "r²SCAN+rVV10", "program": "dft", "energy_above_hull_meV_per_atom": 0, "magnetic_order": "none"}, "notes_on_the_results": {"notes": ["The values leave out spin–orbit coupling, which takes the crystal's gap from 2.17 to 2.02 eV, and can move both band edges."]}, "run_times": {"this_property": ["The learned potential PET-OMat, first guess at the structure, which DFT may not use (9 atoms): 13 s on 4 vCPUs (AMD EPYC).", "The learned potential PET-OMat, screening and relaxations of candidate slabs, 3 runs (at most 128 atoms): from 70 s (1 face) to 5.0 min (8 faces) on 16 vCPUs (AMD EPYC), summing to 7.8 min.", "r²SCAN+rVV10 relaxation in a fixed cell, 6 runs (cell with vacuum): from 13 s (27 atoms, 9 k-points, 5 steps) to 41 s (72 atoms, 3 k-points, 4 steps) on 16 vCPUs (AMD EPYC), summing to 2.3 min.", "r²SCAN+rVV10 single point, 7 runs: from 9 s (9 atoms, 45 k-points) to 35 s (27 atoms, 6 k-points, cell with vacuum) on 4 vCPUs (AMD EPYC), summing to 2.5 min.", "r²SCAN+rVV10 single point, 5 runs (cell with vacuum): from 12 s (36 atoms, 9 k-points) to 43 s (72 atoms, 9 k-points) on 16 vCPUs (AMD EPYC), summing to 1.9 min.", "r²SCAN+rVV10 single point with band energies, 3 runs (cell with vacuum): from 16 s (36 atoms, 9 k-points, bands at 7 k-points) to 1.7 min (72 atoms, 9 k-points, bands at 15 k-points) on 16 vCPUs (AMD EPYC), summing to 2.5 min.", "r²SCAN+rVV10 single point with band energies, 2 runs (9 atoms, bands at 1 k-point): 6 s (3×3×3 k-mesh) and 7 s (4×4×4 k-mesh) on 4 vCPUs (AMD EPYC).", "HSE06 single point (9 atoms, 4×4×4 k-mesh): 10 s on 16 vCPUs (AMD EPYC).", "HSE06 single point, 3 runs (cell with vacuum): from 27 s (27 atoms, 4 k-points) to 70 s (45 atoms, 2 k-points) on 16 vCPUs (AMD EPYC), summing to 2.3 min.", "Together these used 4.7 vCPU-hours.", "These runs were for 3 cuts of its faces together."]}}